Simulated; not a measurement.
{"property": "binding energies and charge levels of a defect pair", "host": "zinc-blende InP", "formula": "InP", "space_group": "F-43m", "defect": "Mg on a site of In next to P on a site of In", "symbol": "Mg_In–P_In", "method": "The defects' values and the gaps are calculated by DFT, and not measured. The main ones are the hybrid HSE06's, with r²SCAN's beside them where those were obtained. The program is the DFT code, a plane-wave PAW code, at 420 eV, with one mean-value k-point in each supercell. In every functional the cell is held at r²SCAN's lattice, and the host's sites and the distances between them are r²SCAN's. At each charge r²SCAN relaxed many starts in the small cell (sites, bonds made or broken, spins and random moves), and the best of those in the main cell. HSE06 then relaxed the best few at the charges that might be stable, with further starts where a carrier might settle on one atom. In the main cell the lowest states' energies add r²SCAN's change from that k-point to a 2×2×2 mesh. Charged cells have Kumagai and Oba's correction (Phys. Rev. B 89, 195205), by our own code, with the static permittivity. Band edges are the perfect crystal's in the same functional, a hybrid's from a coarse mesh plus r²SCAN's change to a fine one, and they aren't shifted to the measured gap. As a check of the size, r²SCAN's lowest structures were relaxed again in the large cell. There is no spin–orbit coupling, dispersion term or vibrational energy. Each run's spin is collinear and fixed. Open shells with no net spin were tried only on dangling bonds in a covalent crystal, or where some moments had turned over by themselves. Holes on separate anions were mostly tried only with parallel spins, so their net spin is undecided.", "known_error": "Against 60 measured levels of pairs, most of them in Si and none a deep one in an oxide, this method's HSE06 missed by 0.09 eV on average and by at most 0.42, so close levels or spins may be in the wrong order, and 14 of the 60 came out metastable or at or beyond a band's edge. Against 18 measured binding energies HSE06 missed by 0.21 eV on average and by at most 0.74, nearly always binding too strongly. Other functionals' values weren't checked against measurements. Levels in wide-gap oxides and nitrides are probably less sure, since they move with the share of exact exchange. The large cell moved about 95% of r²SCAN's levels and bindings by 0.09 eV or less, though it tends to move a layered host's further. Searching 61 defects again, with three times the random moves, found a lower state in HSE06 for 5 of them, by 0.2 to 0.5 eV, and at 7 of 183 stable charges.", "definitions": "The two parts are nearest neighbours of their kinds of site, and an interstitial lies beside its partner or on an atom beside it. A binding energy is the separate parts' energy less the pair's, so it's positive where they attract. At a fixed charge the parts share it in the cheapest way that their counted states allow, which may leave a hole (h⁺) or an electron (e⁻) to the crystal. At a given Fermi level each has its own stable charge, and electrons come and go at that level. A neutral defect is the lowest of its neutral state and its charged ones with their carriers given to the crystal, at the band's edge or self-trapped. Each charge has the lowest sites, shape and spin that were found for it, so a level may join states on unlike sites. Levels are thermodynamic. Stable charges, structures and unlabelled values are HSE06's. A level at or just beyond an edge is of a localised state, and may lie inside the real gap, above all where HSE06's is too narrow. Another functional's values are for the same charges, from its own valence band, and may lie outside its own gap. They're left out where no such state was obtained in it, or its lowest isn't counted. A state isn't counted if a carrier has over 30% of its weight spread on the far half of the atoms, so shallow, hydrogen-like levels are missing, and such a donor or acceptor shows as charged across the gap. Nor is one in which the host breaks down at an extreme charge, by joining its anions with more holes than the parts bring or by further atoms leaving their sites, though most that have a milder charge's shape do count, as do most pairs with v_O at +2. Such states weren't searched in full. A state's energy is its cell's less the perfect cell's, with its electrons exchanged at the valence band's top and no reservoir for its atoms. Its nearest atoms are in Å from its middle. An atom's moment is the spin in its share of the cell, which can be a neighbour's dangling bond's. A small v is a vacancy.", "notes_with_values_in_HSE06_unless_they_name_another_method": [], "band_gap_eV": {"HSE06": 1.35, "r2SCAN": 1.03}, "binding_energies": {"at_fixed_charge": [{"reaction": "Mg_In(-1) + P_In(+2) → Mg_In–P_In(+1)", "binding_eV": {"HSE06": 0.6, "r2SCAN": 0.58, "r2SCAN_in_the_large_cell": 0.58}}, {"reaction": "Mg_In(-1) + P_In(+1) → Mg_In–P_In(0)", "binding_eV": {"HSE06": 0.38, "r2SCAN": 0.36, "r2SCAN_in_the_large_cell": 0.36}}, {"reaction": "Mg_In(-1) + P_In(0) → Mg_In–P_In(-1)", "binding_eV": {"HSE06": 0.16, "r2SCAN": 0.14, "r2SCAN_in_the_large_cell": 0.14}}], "by_fermi_level_in_HSE06": [{"fermi_level": "the valence band's top", "reaction": "Mg_In(-1) + P_In(+2) → Mg_In–P_In(+1)", "binding_eV": {"HSE06": 0.6}}, {"fermi_level": "mid-gap", "reaction": "Mg_In(-1) + P_In(+2) → Mg_In–P_In(+1)", "binding_eV": {"HSE06": 0.6}}, {"fermi_level": "the conduction band's bottom", "reaction": "Mg_In(-1) + P_In(0) → Mg_In–P_In(-1)", "binding_eV": {"HSE06": 0.16}}], "between_neutral_defects_in_HSE06": {"binding_eV": {"HSE06": 1.46}, "with_their_carriers_in_the_crystal": ["Mg_In(-1)"]}, "further_apart_in_r2SCAN": {"charge": 1, "about": "Some pairings beyond nearest neighbours, on the nearest pair's kinds of site, each relaxed once at its spin, with no search. A negative energy means that it's bound more strongly.", "pairings": [{"sites_apart_Å": 5.91, "energy_above_the_nearest_pair_eV": {"r2SCAN": 0.18}}]}}, "stable_charges_in_HSE06": [1, 0, -1], "charge_transition_levels": [{"transition": "(+1/0)", "above_valence_band_eV": {"HSE06": 1.22, "r2SCAN": 0.92, "r2SCAN_in_the_large_cell": 0.92}, "below_conduction_band_in_HSE06_eV": 0.13}, {"transition": "(0/-1)", "above_valence_band_eV": {"HSE06": 1.3, "r2SCAN": 1.06, "r2SCAN_in_the_large_cell": 1.06}, "below_conduction_band_in_HSE06_eV": 0.05}], "parts_alone": {"Mg_In": {"stable_charges_in_HSE06": [-1], "charge_transition_levels": []}, "P_In": {"stable_charges_in_HSE06": [2, 1, 0], "charge_transition_levels": [{"transition": "(+2/+1)", "above_valence_band_eV": {"HSE06": 0.99, "r2SCAN": 0.7, "r2SCAN_in_the_large_cell": 0.7}, "below_conduction_band_in_HSE06_eV": 0.36}, {"transition": "(+1/0)", "above_valence_band_eV": {"HSE06": 1.08, "r2SCAN": 0.84, "r2SCAN_in_the_large_cell": 0.84}, "below_conduction_band_in_HSE06_eV": 0.27}]}}, "states": [{"method": "HSE06, with r²SCAN's change to the finer mesh in its energy", "charge": 1, "stable_for_fermi_levels_eV": [0.0, 1.22], "net_spin_μB": 0, "structure": "One Mg lies on a 4-fold site of In, with 4 P at 2.50 to 2.66 Å. One P lies on a 4-fold site of In, with 4 P at 2.22 to 2.26 Å. Those two atoms are 4.15 Å apart.", "energy_eV": {"HSE06": 8524.028}, "of_which_Kumagai_Oba_correction_eV": 0.029, "nearest_atoms": ["Mg -1.47 0.03 1.47", "P 1.47 -0.03 -1.47", "P 0.16 -1.29 -0.17", "P 2.78 -1.32 -2.78", "P 0.15 1.29 -2.75", "P 2.75 1.29 -0.15", "P -2.98 1.43 0.05", "P -0.05 1.43 2.98", "P -2.92 -1.46 2.92"]}, {"method": "HSE06, with r²SCAN's change to the finer mesh in its energy", "charge": 0, "stable_for_fermi_levels_eV": [1.22, 1.3], "net_spin_μB": 1, "structure": "One P lies on a 4-fold site of In, with 4 P at 2.24 to 2.66 Å. One Mg lies on a 4-fold site of In, with 4 P at 2.51 to 2.64 Å. Those two atoms are 4.12 Å apart. Its largest moments, in μB, are 0.38 on P and 0.17 on P.", "energy_eV": {"HSE06": 8525.248}, "of_which_Kumagai_Oba_correction_eV": 0, "nearest_atoms": ["P -0.06 -1.49 1.42", "Mg 0.06 1.49 -1.42", "P -1.31 -0.17 0.11", "P -1.37 -2.81 2.74", "P 1.27 -2.77 0.09", "P 1.46 0.09 -2.97", "P 1.49 3.01 -0.02", "P -1.42 2.96 -2.90", "P 1.49 0.08 2.91"], "next_state_found": {"method": "HSE06, with r²SCAN's change to the finer mesh in its energy", "higher_by_eV": {"HSE06": 0.03}, "net_spin_μB": 1, "structure": "One P lies on a 4-fold site of In, with 4 P at 2.26 to 2.39 Å. One Mg lies on a 4-fold site of In, with 4 P at 2.51 to 2.63 Å. Those two atoms are 4.14 Å apart. Its largest moments, in μB, are 0.18 on P, 0.17 on P, 0.15 on P and 0.11 on P."}}, {"method": "HSE06, with r²SCAN's change to the finer mesh in its energy", "charge": -1, "stable_for_fermi_levels_eV": [1.3, 1.35], "net_spin_μB": 0, "structure": "One P lies between the sites, with 3 P at 2.22 to 2.27 Å. One Mg lies on a 4-fold site of In, with 4 P at 2.51 to 2.63 Å. A 4-fold site of In is empty, 1.34 Å from the P and 4.08 Å from the Mg. Those two atoms are 4.33 Å apart.", "energy_eV": {"HSE06": 8526.549}, "of_which_Kumagai_Oba_correction_eV": 0.144, "nearest_atoms": ["P -0.54 -1.48 0.46", "Mg 0.30 2.19 -1.67", "P -1.12 0.57 -0.16", "P -1.18 -2.12 2.53", "P 1.54 -2.10 -0.19", "P 1.59 0.65 2.54", "P 1.69 0.79 -3.23", "P 1.73 3.69 -0.25", "P -1.20 3.65 -3.15", "In -2.71 -0.70 -1.75", "In -2.74 -3.69 1.18", "In 0.22 -3.67 -1.76"], "next_state_found": {"method": "HSE06, with r²SCAN's change to the finer mesh in its energy", "higher_by_eV": {"HSE06": 0.06}, "net_spin_μB": 0, "structure": "One P lies on a 4-fold site of In, with 4 P at 2.25 to 2.90 Å. One Mg lies on a 4-fold site of In, with 4 P at 2.52 to 2.63 Å. Those two atoms are 4.11 Å apart."}}, {"method": "HSE06, with r²SCAN's change to the finer mesh in its energy", "charge": -2, "stable_for_fermi_levels_eV": null, "net_spin_μB": 1, "structure": "One P lies between the sites, with 3 P at 2.24 to 2.43 Å. One Mg lies on a 4-fold site of In, with 4 P at 2.53 to 2.60 Å. A 4-fold site of In is empty, 1.15 Å from the P and 4.05 Å from the Mg. Those two atoms are 4.24 Å apart. Its largest moments, in μB, are 0.32 on P, 0.16 on P and 0.10 on P.", "energy_eV": {"HSE06": 8528.606}, "of_which_Kumagai_Oba_correction_eV": 0.452}], "search": {"charges_tried": [-3, -2, -1, 0, 1, 2, 3], "r2SCAN_relaxations_in_the_small_cell": 394, "r2SCAN_relaxations_in_the_main_cell": 40, "HSE06_relaxations": 13}, "host_crystal": {"lattice": "relaxed in r²SCAN", "primitive_cell_Å": ["2.9536 -2.9536 0.0000", "-2.9536 0.0000 -2.9536", "2.9536 2.9536 0.0000"], "atoms_Å": ["In 0.0000 0.0000 0.0000", "P 1.4768 -1.4768 -1.4768"], "static_permittivity_in_r2SCAN_xx_yy_zz": [12.7, 12.7, 12.7], "supercells": {"small": {"atoms": 64, "nearest_image_Å": 11.8}, "main": {"atoms": 216, "nearest_image_Å": 17.7, "matrix": [[-3, -6, -3], [-3, 0, 3], [-3, 0, -3]], "k_point": [0.23, -0.23, -0.25]}, "large": {"atoms": 512, "nearest_image_Å": 23.6}}}, "run_times": ["search of many r²SCAN relaxations, four at a time, in the small cell, 11 runs (64 atoms): 757 to 2,867 s each on 16 vCPUs (AMD EPYC).", "r²SCAN relaxation, in the main cell, 42 runs: 4 to 23 s each on one H100.", "HSE06 band edges, in the primitive cell (2 atoms): 10 s on 32 vCPUs (AMD EPYC).", "r²SCAN band edges, in the primitive cell, 2 runs (2 atoms): 5 to 24 s each on 32 vCPUs (AMD EPYC).", "HSE06 relaxation, in the main cell, 14 runs: 12 to 54 s each on one H100.", "r²SCAN single point, in the main cell on 2×2×2 k-points, 26 runs: 8 to 15 s each on one H100.", "r²SCAN single point, in the main cell, 9 runs: 4 to 7 s each on one H100.", "r²SCAN relaxation, in the large cell, 4 runs: 12 to 42 s each on one H100."]}